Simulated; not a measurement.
{"formula": "Ca3Sn2S7", "space_group": "Ima2", "property": "spin–orbit splittings at the band edges", "method": {"name": "r²SCAN with spin–orbit coupling", "program": "dft", "known_error": "In our tests on 11 semiconductors with no atom heavier than tellurium, r²SCAN's split-off energies were typically 5% under the measured ones (in Carrier and Wei, arXiv:cond-mat/0403409), while its gaps are usually too narrow, and its spin splittings have had only one test against measurement (Sakano et al., arXiv:1205.3005)."}, "notes": ["The bands, and so the gap, were made self-consistent with spin–orbit coupling, with no atom moved.", "Coordinates of k are in the reciprocal axes of the conventional cell.", "The remaining notes are on the crystal's structure and ground state.", "The gap in r²SCAN+rVV10 is typically 20 to 30% too narrow, by our tests."], "caution": "The crystal's structure or ground state is in some doubt; see the notes after the results.", "structure": {"cell": {"a": 27.494, "b": 6.474, "c": 14.204}, "sites": [["Ca", "4a", 0, 0, 0], ["Ca", "4b", 0.25, 0.0014, 0.2824], ["Ca", "8c", 0.107, 0.4976, 0.2363], ["Ca", "8c", 0.1718, 0.0026, 0.0144], ["Sn", "4a", 0, 0, 0.2422], ["Sn", "4b", 0.25, 0.0796, 0.6006], ["Sn", "8c", 0.1071, 0.5645, 0.9266], ["S", "4b", 0.25, 0.243, 0.4477], ["S", "4b", 0.25, 0.7149, 0.6047], ["S", "8c", 0.04, 0.7522, 0.3455], ["S", "8c", 0.046, 0.2175, 0.1458], ["S", "8c", 0.0955, 0.2052, 0.9134], ["S", "8c", 0.0965, 0.7379, 0.0727], ["S", "8c", 0.1724, 0.7434, 0.8492], ["S", "8c", 0.1831, 0.2477, 0.6776]], "relaxed_in": "r²SCAN+rVV10", "starting_structure": "a calculated one from the Materials Project"}, "values": {"r²SCAN_gap_without_the_coupling_eV": 2.49, "r²SCAN_gap_with_the_coupling_eV": 2.49, "valence_top_at": "near k = (0.04, 0.12, 0)", "conduction_bottom_at": "near k = (0.04, 0.38, 0)", "valence_spin_splitting_meV": 1, "conduction_spin_splitting_meV": 5}, "ground_state": {"method": "r²SCAN+rVV10", "program": "dft", "energy_above_hull_meV_per_atom": 55, "magnetic_order": "none"}, "notes_on_the_results": {"notes": ["Without the coupling, neither edge is a threefold level that lies clear of the other bands, so no split-off energy is given.", "Spins at the valence edge: the band's two branches lie 1.4 meV apart. The edge lies 0.122 Å⁻¹ from Γ, where time reversal makes them meet, and 6.9 meV higher than the band there. That is more than the splitting, so the edge has been moved by something else, and no linear coefficient describes it.", "Spins at the conduction edge: the band's two branches lie 4.8 meV apart. The edge lies 0.160 Å⁻¹ from the zone-boundary point k = (0.5, 0.5, 0), where time reversal makes them meet, and 60 meV lower than the band there. That is more than the splitting, so the edge has been moved by something else, and no linear coefficient describes it.", "The remaining notes are on the crystal's structure and ground state.", "Learned potentials relaxed some other structures of this formula and put them higher, and DFT didn't calculate them, so one may still be lower."]}, "run_times": {"this_property": ["r²SCAN single point, 2 runs (48 atoms): 27 s (15 k-points) and 49 s (40 k-points) on 16 vCPUs (Intel Xeon).", "r²SCAN single point with band energies, 2 runs (48 atoms, 15 k-points): 76 s (bands at 30 k-points) and 2.0 min (bands at 39 k-points) on 16 vCPUs (Intel Xeon).", "r²SCAN+SOC single point with band energies (48 atoms, 15 k-points, with a search for the band edges over many further k-points): 14 min on 16 vCPUs (Intel Xeon).", "Together these used 4.9 vCPU-hours."]}}